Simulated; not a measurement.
{"material": "GaN with Mg on 25% of the cation sites and Mo on 8.33% of the cation sites, stress-free", "series": ["GaN with 3n Mg on cation sites and n Mo on cation sites, in a cell of 48 formula units, stress-free: the number n changes"], "method": "Plane-wave PAW DFT in our DFT code, with static nuclei, in a neutral periodic cell of 48 formula units, Ga32Mg12Mo4N48. Structures were searched with the learned potential PET-MAD, which also proposed the steps, and relaxed on r²SCAN+rVV10's forces at the k-point (¼, ¼, ¼). Values in r²SCAN, PBEsol and LDA are each relaxed again in that functional, on its own lattice, and HSE06's are single points on the r²SCAN+rVV10 structures. Energies, gaps and charges are taken on four k-points that include Γ, after a search for lower electronic states, which also tries spin in the main method, and in the others if the gap is narrow. A gap is between the last filled and the first empty level there, a defect's included. The smooth cutoff is centred at 570 eV, or 510 eV in HSE06. The cell's size and c/a are free, and it keeps its hexagonal shape. The cations are in one fixed quasi-random arrangement. Coordinations are Hoppe's effective ones, with their weighted bond lengths. The dopants' and vacancies' sites aren't searched again in the reversed state, so it can differ in energy. Uniform reversal is a climbing elastic band on which the columns of atoms along c are held in step. The atoms are otherwise free. A barrier is its top over the starting state. That top wasn't tested for a second unstable direction, so a lower way may lie beside it. The polarisation is half the charge that a reversal moves along c, by Berry phases. Those phases, and the images' and the reversed state's energies, are at (¼, ¼, ¼). The steepest slope is the field along c at which the band's own path would run downhill throughout. Nothing is relaxed in a field, so it only estimates the intrinsic coercive field. Real films switch by nuclei and moving walls, at lower fields. The free path holds no atoms, and its barrier depends on the cell's size. It was searched with PET-MAD, on which its way between the saddles rests. The other methods have only the saddle that is highest in the main one.", "known_errors": ["The checks against measurements give mean differences, for r²SCAN+rVV10 unless another method is named. Our marks were set beforehand. A value's is in brackets, and changes between compositions or stresses have to be within 50% of their size, with 80% going the right way.", "The polarisation, against the remanent one of AlScN, AlBN, AlYN, AlGdN, GaScN and ZnMgO films: 7% off on 15 values (mark 10%); the changes are 37% off; 6 of 6 go the right way. This met our marks.", "The steepest slope of a uniform reversal's energy against its polarisation, in stress-free cells, against alloy films' coercive fields: 4.0 times as large on 9 values (mark 50%). This missed our marks. In clamped AlScN it's 6 times. Films switch by nuclei and moving walls.", "That slope's relative changes, against those of coercive fields: the changes are 39% off; 12 of 14 go the right way. This met our marks.", "Barriers have no measured values. Other dopants weren't checked, nor the effects of vacancies.", "VASP's r²SCAN+rVV10 differs by 1% on 6 barriers (of 228 meV per formula unit on average).", "In undoped crystals, on 24 barriers (of 409 meV per formula unit on average), the differences from the RPA are 3% for r²SCAN+rVV10, 4% for r²SCAN, 8% for PBEsol, 4% for LDA and 2% for HSE06.", "The free path is searched twice, the second time harder, and the lower sound one is kept. ", "Our DFT code warns that the Berry phases' mesh is coarse, but 2×2×4 k-points changed 7 polarisations by 0.2% at most.", "Another quasi-random arrangement of the dopants changed 12 uniform barriers by 4% on average, and 19 meV per formula unit at most."], "doubts": ["Some of these results are doubtful; see the notes after them."], "starting_state": {"r²SCAN+rVV10": {"a_A": 3.25, "c_A": 5.209, "c_over_a": 1.603, "mean_u": 0.3793, "least_and_most_buckling_of_a_column_A": [0.48, 0.73], "volume_per_cation_site_A3": 23.82, "by_element": {"Ga": {"coordination": 3.8, "bond_A": 1.942, "bader_charge_e": 1.65}, "Mo": {"coordination": 3.9, "bond_A": 1.866, "bader_charge_e": 2.24}, "Mg": {"coordination": 3.8, "bond_A": 2.051, "bader_charge_e": 1.7}, "N": {"coordination": 3.7, "bond_A": 1.957, "bader_charge_e": -1.71}}}, "gap_eV": {"r²SCAN+rVV10": 0.42, "HSE06": 1.1}}, "uniform_reversal": {"by the layered hexagonal structure": {"motion": "Each buckled layer flattens, and buckles the other way.", "barrier_meV_per_formula_unit": {"r²SCAN+rVV10": 254.8, "r²SCAN": 265.2, "PBEsol": 236.2, "LDA": 237.9, "HSE06": 267.8}, "no_polarisation": {"r²SCAN+rVV10": "The gap falls under 0.15 eV on this route.", "r²SCAN": "The gap falls under 0.15 eV on this route.", "PBEsol": "The gap falls under 0.15 eV on this route.", "LDA": "The gap falls under 0.15 eV on this route."}, "reversed_state's_energy_meV_per_formula_unit": {"r²SCAN+rVV10": 18.3, "r²SCAN": 18.1, "PBEsol": 17.8, "LDA": 18.3}, "r²SCAN+rVV10": {"images": {"energy_meV_per_formula_unit": [0.0, 13.8, 52.6, 108.9, 172.8, 230.7, 255.0, 231.5, 178.9, 120.8, 68.5, 31.9, 18.3], "largest_force_left_eV_per_A": 0.04}}, "top": {"r²SCAN+rVV10": {"a_A": 3.398, "c_A": 4.562, "c_over_a": 1.343, "mean_u": 0.5, "least_and_most_buckling_of_a_column_A": [-0.03, 0.01], "volume_per_cation_site_A3": 22.8, "by_element": {"Ga": {"coordination": 3.8, "bond_A": 1.966, "bader_charge_e": 1.68}, "Mo": {"coordination": 3.9, "bond_A": 1.906, "bader_charge_e": 2.24}, "Mg": {"coordination": 4.4, "bond_A": 2.101, "bader_charge_e": 1.71}, "N": {"coordination": 3.8, "bond_A": 1.983, "bader_charge_e": -1.73}}}, "gap_eV": {"r²SCAN+rVV10": 0.03, "HSE06": 0.5}}}}, "lowest_free_path_found": {"search": "PET-MAD relaxed 10 paths, towards 1 reversed state. The one that was kept, by its r²SCAN+rVV10 top, began as the route by the layered hexagonal structure, taken by single columns. It has 18 high summits in PET-MAD, of which r²SCAN+rVV10 refined 1.", "barrier_meV_per_formula_unit": {"r²SCAN+rVV10": 89.1, "r²SCAN": 84.0, "PBEsol": 83.8, "LDA": 89.9, "HSE06": 80.3}, "r²SCAN+rVV10": {"barrier_eV_per_cell": 4.28, "barrier_over_the_lowest_uniform_one": 0.35, "columns_at_the_top": {"under a fifth of the way": 10, "on their way": 2, "over four fifths of the way": 12}}, "top": {"r²SCAN+rVV10": {"a_A": 3.263, "c_A": 5.281, "c_over_a": 1.619, "mean_u": 0.5167, "least_and_most_buckling_of_a_column_A": [-0.76, 0.74], "volume_per_cation_site_A3": 24.34, "by_element": {"Ga": {"coordination": 3.7, "bond_A": 1.936, "bader_charge_e": 1.65}, "Mo": {"coordination": 3.8, "bond_A": 1.862, "bader_charge_e": 2.23}, "Mg": {"coordination": 3.8, "bond_A": 2.047, "bader_charge_e": 1.7}, "N": {"coordination": 3.7, "bond_A": 1.951, "bader_charge_e": -1.71}}}, "gap_eV": {"r²SCAN+rVV10": 0.57, "HSE06": 1.28}}}, "changes": {"from": "GaN, stress-free", "the barrier to uniform reversal by the layered hexagonal structure, in meV per formula unit": {"r²SCAN+rVV10": -235.4, "r²SCAN": -230.2, "PBEsol": -231.9, "LDA": -249.1, "HSE06": -221.9, "methods_agree_on_the_sign": "yes"}, "the barrier on the lowest free path found, in meV per formula unit": {"r²SCAN+rVV10": -37.1, "r²SCAN": -36.0, "PBEsol": -34.7, "LDA": -36.7, "HSE06": -36.1, "methods_agree_on_the_sign": "yes"}}, "r²SCAN+rVV10_structure_at_the_top_by_the_layered_hexagonal_structure": {"cell_A": [[10.193, 0.0, 0.0], [0.0, 11.77, 0.0], [0.0, 0.0, 9.124]], "fractional_positions": {"Ga": "0.0040 0.0038 0.9635; 0.1590 0.2521 0.9587; 0.9939 0.1615 0.2186; 0.0025 0.0040 0.4752; 0.1603 0.2482 0.4824; 0.9887 0.1656 0.7210; 0.1626 0.4151 0.7158; 0.0049 0.6817 0.1946; 0.1662 0.9179 0.2189; 0.9922 0.5028 0.4851; 0.9987 0.6699 0.7428; 0.1438 0.9063 0.7193; 0.3284 0.1637 0.2099; 0.4962 0.4112 0.2188; 0.4981 0.2481 0.4537; 0.3341 0.5032 0.9701; 0.5002 0.7404 0.9775; 0.4988 0.9180 0.2426; 0.5024 0.7423 0.4608; 0.5161 0.9120 0.6958; 0.8312 0.2527 0.9780; 0.6688 0.1643 0.2311; 0.6719 0.9987 0.4649; 0.8330 0.2557 0.4610; 0.6768 0.1622 0.7063; 0.8312 0.4156 0.7283; 0.6643 0.5009 0.9976; 0.8408 0.9146 0.2385; 0.6677 0.5006 0.4443; 0.8348 0.7381 0.4595; 0.6675 0.6757 0.7285; 0.8333 0.9118 0.6997", "Mo": "0.1667 0.4126 0.2265; 0.3441 0.1667 0.7333; 0.5040 0.4174 0.7225; 0.6722 0.9989 0.9745", "Mg": "0.0007 0.4984 0.9555; 0.1694 0.7519 0.9664; 0.1637 0.7505 0.4706; 0.3370 0.9954 0.9744; 0.5034 0.2494 0.9851; 0.3318 0.0043 0.4667; 0.3315 0.6744 0.2262; 0.3354 0.5008 0.4722; 0.3340 0.6738 0.7122; 0.8344 0.4174 0.2130; 0.8310 0.7484 0.9767; 0.6646 0.6721 0.2119", "N": "0.0019 0.0005 0.2125; 0.1634 0.2465 0.2209; 0.9956 0.1693 0.4672; 0.1550 0.4112 0.4641; 0.9835 0.0048 0.7266; 0.1600 0.2458 0.7192; 0.9967 0.1723 0.9726; 0.1774 0.4113 0.9780; 0.0203 0.4974 0.2192; 0.1633 0.7627 0.2202; 0.9931 0.6575 0.4603; 0.1606 0.9289 0.4980; 0.0003 0.4965 0.7220; 0.1564 0.7468 0.7175; 0.9986 0.6640 0.9778; 0.1634 0.9274 0.9405; 0.3332 0.0045 0.2189; 0.4954 0.2447 0.2194; 0.3314 0.1810 0.4931; 0.5116 0.4068 0.4864; 0.3672 0.0187 0.7212; 0.5094 0.2460 0.7257; 0.3238 0.1737 0.9504; 0.4992 0.4190 0.9554; 0.3280 0.4868 0.2253; 0.5009 0.7643 0.2076; 0.3429 0.6680 0.4693; 0.5116 0.9156 0.4696; 0.3396 0.4855 0.7141; 0.5074 0.7588 0.7311; 0.3388 0.6586 0.9698; 0.5212 0.9162 0.9659; 0.6688 0.0017 0.2132; 0.8306 0.2437 0.2224; 0.6644 0.1650 0.4699; 0.8291 0.4180 0.4784; 0.6734 0.0012 0.7252; 0.8300 0.2512 0.7170; 0.6729 0.1601 0.9676; 0.8213 0.4134 0.9627; 0.6523 0.4935 0.2206; 0.8365 0.7563 0.2245; 0.6667 0.6612 0.4809; 0.8354 0.9196 0.4667; 0.6544 0.5003 0.7182; 0.8347 0.7518 0.7132; 0.6631 0.6574 0.9600; 0.8292 0.9265 0.9715"}}, "notes_on_the_results": {"doubts": ["In the top of the route by the layered hexagonal structure our DFT code warned of no_initial_moments.", "In r²SCAN+rVV10 the top of the route by the layered hexagonal structure has almost no gap, for which these k-points are few."]}, "run_times": ["one route's r²SCAN+rVV10 relaxations and elastic bands in our DFT code, with starts and steps from PET-MAD (96 atoms): 985 s on 8 vCPUs (AMD EPYC 9755).", "a search for paths with PET-MAD, and its r²SCAN+rVV10 saddles in our DFT code, 2 runs (96 atoms): 2,265 to 4,991 s each on 16 vCPUs (Intel Xeon 6975P-C).", "r²SCAN+rVV10 single points in our DFT code, with a search for lower electronic states and Bader charges (96 atoms): 1,926 s on 8 vCPUs (AMD EPYC 9755).", "the phases, bands and saddle relaxed again in r²SCAN, in our DFT code, with steps from PET-MAD (96 atoms): 665 s on 8 vCPUs (AMD EPYC 9755).", "r²SCAN single points in our DFT code, with a search for lower electronic states (96 atoms): 2,378 s on 8 vCPUs (AMD EPYC 9755).", "the phases, bands and saddle relaxed again in PBEsol, in our DFT code, with steps from PET-MAD (96 atoms): 567 s on 8 vCPUs (AMD EPYC 9755).", "PBEsol single points in our DFT code, with a search for lower electronic states (96 atoms): 919 s on 8 vCPUs (AMD EPYC 9755).", "the phases, bands and saddle relaxed again in LDA, in our DFT code, with steps from PET-MAD (96 atoms): 509 s on 8 vCPUs (AMD EPYC 9755).", "LDA single points in our DFT code, with a search for lower electronic states (96 atoms): 1,470 s on 8 vCPUs (AMD EPYC 9755).", "HSE06 single points in our DFT code, with a search for lower electronic states (96 atoms): 180 s on one H100.", "r²SCAN+rVV10 single points in our DFT code, with a search for lower electronic states and Berry phases (96 atoms): 3,125 s on 8 vCPUs (AMD EPYC 9755).", "r²SCAN single points in our DFT code, with a search for lower electronic states and Berry phases (96 atoms): 2,957 s on 8 vCPUs (AMD EPYC 9755).", "PBEsol single points in our DFT code, with a search for lower electronic states and Berry phases (96 atoms): 1,360 s on 8 vCPUs (AMD EPYC 9755).", "LDA single points in our DFT code, with a search for lower electronic states and Berry phases (96 atoms): 1,152 s on 8 vCPUs (AMD EPYC 9755)."]}